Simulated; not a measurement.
{"step": "AlI3* → AlI2* + I*", "covered_by": "Ni*, 21 in the cell, or 22.4 a nm²", "face": "NiAl(110)", "about": "Part of a network of reactions for the thermal atomic layer deposition of NiAl on itself. The slab was cut from the crystal at rev-vdW-DF2's lattice (a = 2.881 Å), and is 6.2 Å thick, with its lowest 50% of atoms held and Al and Ni outermost. In rev-vdW-DF2 it had the lowest surface energy of 8 endings of 5 low-index faces that aren't polar, each in its smallest cell, at chemical potentials midway between those of the film's equilibria with its two neighbouring solids. In rev-vdW-DF2's tests of this slab with Cl, CO and an adatom, a finer k-mesh than the energies' moved an energy of adsorption by up to 0.02 eV (1.2%), a wider cell (where the site was the same) by 0.01 eV (1.1%), and more held layers by 0.04 eV (2.9%), where the percentages are of those energies' mean size.", "method": "Plane-wave PAW DFT in our DFT code. rev-vdW-DF2 made the structures and vibrations, from starts that learned potentials proposed, and r²SCAN+rVV10, optB88-vdW and RPBE are single points on those structures. optB88-vdW is close kin to rev-vdW-DF2, so their agreement shows little. RPBE has no dispersion, so it binds large fragments too weakly, to the slab and to each other. A star marks what is adsorbed. Energies are electronic, with no zero-point energy unless they say so. PET-MAD ran with D3 dispersion. The slab is Al32Ni32, with its lowest 32 atoms held, in a cell of 0.94 nm² by 25 Å, with a dipole correction. Its k-mesh is 2×2 shifted for structures and 3×3 for energies, which are extrapolated from a Gaussian smearing of 0.2 eV. Each energy had a search for lower electronic states. rev-vdW-DF2's also tested for a magnet, and the other methods have spin only where it found one. But r²SCAN+rVV10, which favours magnets, was tried with spin on this layer in any case. In a bond or a structure the slab's atoms are marked (s) and the layer's (l), and z is from the slab's highest atom under the layer alone. Atoms count as bonded within 1.22 times the sum of their covalent radii plus 0.1 Å, and hollows of different stacking aren't told apart. Wavenumbers are with the slab held still, so by the reduced mass the stretch of a bond to one of its atoms is too low, by up to about half where that atom is much the lighter. The layer is held still too, so the stretch of a heavy atom's bond to one of its light atoms can be several times too low. The layer serves as the surface. Its atoms stay near their places in the lowest arrangement found in which all touch the slab, and none of the slab's moves by over about 1.8 Å. Each energy is taken against that layer alone. Whatever the equation names is added to the whole layer. Whether such a layer would form, or last at a process's temperature, isn't tested here. Each reactant and product is at its lowest found, in a cell of its own with the whole layer.", "the_layer_alone_in_rev-vdW-DF2": {"copies_by_their_bonds": {"Ni to 1 Al and 1 Ni": 8, "Ni to 2 Al and 1 Ni": 6, "Ni to 1 Al": 4, "Ni to 2 Al and 2 Ni": 2, "Ni to 1 Ni": 1}, "contacts_of_bonding_length_between_copies": {"Ni–Ni": 63}}, "search": "The learned potential PET-MAD began 18 scans and 40 guesses with the bonds half made, and refined the lowest. DFT tried 2 of its lowest paths, and a lower one may exist. Moves between sites are taken to be faster than the step.", "known_errors": ["Against 15 barriers of small molecules on Ru, Rh, Ir and NiAl, derived from measurements (three are those of functionals that match molecular beams, one of them RPBE), the mean absolute error was 0.41 eV (46% of the mean size) in rev-vdW-DF2, 0.50 (55%) in r²SCAN+rVV10, 0.35 (39%) in optB88-vdW and 0.16 (18%) in RPBE. On average rev-vdW-DF2 put the 7 from the gas 0.56 eV (77%) too low, the 5 splittings on the surface 0.29 eV (31%) too low and the 3 recombinations 0.28 eV (22%) too high. In rev-vdW-DF2, 29 differences between them of over 0.2 eV (0.87 on average) were 58% off, and 86% had the right sign. So rev-vdW-DF2 missed our pass mark (0.2 eV and 25%, with differences under 50% off and 85% right in sign). RPBE met it. Trends between faces are barely tested. No measured case had a halogen, a precursor or a large ligand, or was on Mo or a silicide.", "In all 26 whole reactions that were checked against tabulated enthalpies (of metal halides, carbonyls and RuO₄), all four methods put the way from the gaseous precursor to the film too far uphill, by a mean 1.6 to 1.9 eV a molecule (47% to 57% of the mean size). Their spread doesn't show this error, and how it's shared among the steps is unknown.", "That check is of clean faces. Among spectators only two values were checked, water's binding among O on Ru and CO's barrier to burning among O on Rh (with 0.44 of a layer, against the measured 0.5), and the mean absolute error was 0.18 eV (20% of the mean size) in rev-vdW-DF2, 0.33 (37%) in r²SCAN+rVV10, 0.18 (21%) in optB88-vdW and 0.27 (30%) in RPBE. These are too few for a pass.", "A lower arrangement may exist. A fragment that is no step's reactant has seldom had such a start.", "Of 161 random states and tops on covered faces, a search twice as long from another seed found one lower by over 0.1 eV for 29 (18%), by 1.12 eV at most, and only a higher one for 25. It found one for 1 of the 2 that had none.", "In 14 random cases with no spin in the narrower cells, VASP's r²SCAN+rVV10 gave the saddles' heights over their two ends within 0.008 eV of this program's on average (1.0% of their mean size), and 0.04 eV at worst."], "outcome": "In DFT a rough band between a minimum of the reactants and one of the products showed no saddle above both, so the top is the highest minimum on it.", "top_above_the_free_molecule_eV": {"covered": {"rev-vdW-DF2": -3.67, "r²SCAN+rVV10": -3.94, "optB88-vdW": -3.66, "RPBE": -2.32, "range": "1.62 eV, 48% of their mean size (0.28 eV without RPBE)", "signs": "agree"}, "clean": {"rev-vdW-DF2": -2.16, "r²SCAN+rVV10": -2.44, "optB88-vdW": -2.12, "RPBE": -0.92}}, "rise_of_the_top_from_the_clean_face_eV": {"rev-vdW-DF2": -1.51, "r²SCAN+rVV10": -1.5, "optB88-vdW": -1.54, "RPBE": -1.39, "range": "0.15 eV, 10% of their mean size (0.04 eV without RPBE)", "signs": "agree"}, "in_rev-vdW-DF2": {"apart": {}, "along_the_path": {"before": {"eV_against_the_top_on_the_structures_mesh": 0.0, "parting_Al1–I4_Å": 2.7, "bonded": "Al to 5 Ni; I to 1 Ni (×3)"}, "top": {"eV_against_the_top_on_the_structures_mesh": 0.0, "parting_Al1–I4_Å": 2.7, "bonded": "Al to 5 Ni; I to 1 Ni (×3)"}, "after": {"eV_against_the_top_on_the_structures_mesh": -0.44, "parting_Al1–I4_Å": 3.99, "bonded": "Al to 5 Ni; I to 1 Ni (×2); I to 4 Ni"}}, "at_the_top": {"bonds_to_the_slab_Å": {"Al1–Ni(l)": [2.41, 2.53, 2.62, 2.69, 2.74], "I2–Ni(l)": [2.51], "I3–Ni(l)": [2.49], "I4–Ni(l)": [2.52]}, "own_bonds_Å": {"Al1–I2": 2.69, "Al1–I3": 2.71, "Al1–I4": 2.7}, "bader_charge_e": 0.52, "bader_charges_e": {"Al1": 1.89, "I2": -0.45, "I3": -0.45, "I4": -0.47}, "work_function_eV": {"the_layer_alone": 5.3, "with_it": 4.98}, "wavenumbers_cm-1": "11 15 19 48 51 88 99 102 117 231 239 285", "moment_of_the_cell_μB": {"the_layer_alone": 1.29, "with_it": 0}, "structure_Å": "Al1 0.00 0.00 3.75; I2 -0.69 2.32 4.92; I3 -1.71 -1.73 4.93; I4 2.29 -0.58 5.05; Ni(l) 0.46 -0.82 1.53; Ni(l) -1.59 -1.74 2.44; Ni(l) 2.49 -0.07 2.59; Ni(l) -1.44 0.54 1.63; Ni(l) 0.64 1.44 1.76; Ni(l) -1.45 2.73 2.57"}}, "notes": ["AlI3* has no energy on this layer, as no state was found in which both stay whole.", "On the clean face, the Al–I distance is already 3.45 Å in the minimum before the saddle, which is past what counts as a bond. ", "Where a top lies below the reactants or the products, the barrier is only the rise to the higher of those."], "doubts": ["Some of these results are doubtful; see the notes after them."], "notes_on_the_results": {"doubts": ["The top has a moment in r²SCAN+rVV10 that differs from rev-vdW-DF2's by over 2 μB, so that energy may include the slab's own magnetism.", "The layer alone has a moment in r²SCAN+rVV10 and RPBE that differs from rev-vdW-DF2's by over 2 μB, so that energy may include the slab's own magnetism.", "The layer alone had the program's warning on its electronic state: unconfirmed state.", "Another path has a saddle in rev-vdW-DF2, at +0.10 eV from this top."]}, "run_times": ["a search for a fragment's layers with the learned potential PET-MAD (86 atoms): 1,406 s on 16 vCPUs (AMD EPYC).", "anneals by molecular dynamics, and relaxations with a learned potential, and not DFT (85 atoms): 86 s on one shared H100.", "relaxations with a learned potential, and not DFT (85 atoms): 1 s on one shared H100.", "rev-vdW-DF2 relaxation of a slab in our DFT code, 5 runs (85 atoms): 142 to 207 s each on 16 vCPUs (AMD EPYC).", "rev-vdW-DF2 single point on a slab in our DFT code, with a search for lower electronic states, 4 runs (85 to 89 atoms): 182 to 466 s each on 16 vCPUs (AMD EPYC, Intel Xeon).", "a search for a fragment's poses with the learned potential PET-MAD (89 atoms): 1,558 s on 16 vCPUs (Intel Xeon).", "a search for a step's saddles with the learned potential PET-MAD (89 atoms): 902 s on 16 vCPUs (Intel Xeon).", "rev-vdW-DF2 search for a saddle and its ends in our DFT code, with the learned potential PET-MAD choosing the steps (89 atoms): 1,971 s on 16 vCPUs (Intel Xeon).", "r²SCAN+rVV10 single point on a slab in our DFT code, with a search for lower electronic states, 3 runs (85 to 89 atoms): 142 to 1,963 s each on 16 vCPUs (AMD EPYC, Intel Xeon).", "optB88-vdW single point on a slab in our DFT code, with a search for lower electronic states, 2 runs (85 to 89 atoms): 82 to 643 s each on 16 vCPUs (AMD EPYC, Intel Xeon).", "RPBE single point on a slab in our DFT code, with a search for lower electronic states, 2 runs (85 to 89 atoms): 66 to 316 s each on 16 vCPUs (AMD EPYC, Intel Xeon).", "rev-vdW-DF2 force constants of an adsorbate by finite differences in our DFT code (89 atoms): 914 s on 16 vCPUs (Intel Xeon)."]}